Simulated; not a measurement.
{"formula": "Fe2Co5", "space_group": "P-1", "property": "magnetocrystalline anisotropy and orbital moments", "method": {"name": "r²SCAN with spin–orbit coupling, in the projected form, by second variation, summed by tetrahedra, without the spins' canting", "program": "dft", "known_error": "On 20 ferromagnetic metals in our tests, given their measured structures and orders, it had the measured easy direction for 16 and the anisotropy constant within a factor of two for 10, but another order can reverse its sign. r²SCAN has no unique form for spins that can tilt. On 60 random magnets with small cells, in the DFT code but with smearing, older PAW data and coarser k-meshes, the spin–orbit part in its multicollinear form, which we trust less, differed from the projected form's by a median of 21%, and had the other sign for 6."}, "notes": ["The anisotropy field is 2K/M, the magnetic hardness is √(K/μ₀M²), and the bound on the energy product is for a coercivity as large as that field.", "The anisotropy is for 0 K, and includes the dipolar energy. We haven't tested the orbital moments against measurements.", "An element's sites are numbered as they come in the structure.", "The remaining notes are on the crystal's structure and ground state.", "r²SCAN puts the magnetic metals Cr, Fe and Co too low in energy beside many of their compounds, so one that has been made can seem unstable, most of all where that element is among its competing phases.", "r²SCAN can give a metal moments that are too large, or that the real one lacks, and can choose the wrong order."], "values": {"anisotropy_constant_MJ_per_m3": 0.24, "anisotropy_energy_meV_per_magnetic_atom": 0.017, "easy_axis": "[1 0.10 0.12]", "hard_axis": "[−0.15 0.16 1]", "direction_is_clear_of_the_k_point_error": true, "anisotropy_field_T": 0.27, "magnetic_hardness_parameter": 0.24, "bound_on_the_energy_product_kJ_per_m3": 423, "spin_magnetisation_T": 2.27, "orbital_moments_μB": {"spins along [1 0.10 0.12]": {"Fe": 0.052, "Co1": 0.073, "Co2": 0.073, "Co3": 0.073}, "spins along [0.04 1 0.33]": {"Fe": 0.052, "Co1": 0.074, "Co2": 0.074, "Co3": 0.072}}}, "structure": {"cell": {"a": 2.444, "b": 6.14, "c": 6.139, "alpha": 118.18, "beta": 97.56, "gamma": 97.8}, "sites": [["Fe", "2i", 0.4226, 0.7171, 0.5715], ["Co", "1a", 0, 0, 0], ["Co", "2i", 0.1415, 0.573, 0.8568], ["Co", "2i", 0.291, 0.1447, 0.7157]], "relaxed_in": "r²SCAN", "starting_structure": "a calculated one from the Alexandria database"}, "ground_state": {"method": "r²SCAN", "program": "dft", "energy_above_hull_meV_per_atom": 48, "magnetic_order": "ferromagnetic"}, "notes_on_the_results": {"notes": ["Spin–orbit coupling is added to the collinear state by second variation. In r²SCAN the spin moments within atomic spheres are Fe 2.91, Co1 2.05, Co2 2.05, Co3 2.05 μB. The magnetic atoms are taken to be those of Fe, Co1, Co2 and Co3.", "The easiest direction is [1 0.10 0.12]. Spins along [0.04 1 0.33] cost 0.0167 meV per magnetic atom more, and along [−0.15 0.16 1], the hardest, 0.0282. The barrier between the first two is K = 0.239 MJ/m³, to within about 0.023 from the k-points and how they are summed.", "In meV per magnetic atom, the energy along [0.04 1 0.33] less that along [1 0.10 0.12] is made of +0.0134 from spin–orbit coupling in second variation with smearing, +0.0023 from removing the smearing and +0.0010 from the dipolar fields between the atoms (without a sample's shape). Half the change in each element's spin–orbit energy is Fe −0.0007, Co +0.0139. That splits what two elements cause together equally between them, and would add up to the first part if second order were exact.", "Orbital moments are means over a site's atoms, projected on orthogonalised (Löwdin) atomic orbitals, in second variation, and positive where parallel to the atom's spin.", "The dipolar part is summed over the spin density of the run without spin–orbit coupling. It leaves out each atom's field on itself, taking an atom to be all the points that lie nearest to it.", "In its projected form, r²SCAN sees the spin density only along the direction that is being tested, so a tilt of the spins away from that direction has no exchange field. Symmetry lets the spins cant when they lie along some of these directions. The projected form leaves out the energy of that canting, which can exceed the whole anisotropy, and reverse its sign.", "The finest k-mesh has 4,320 points. The directions' energies are summed on it by tetrahedra, which have no smearing but converge more slowly with the k-mesh. The density, the spin and orbital moments and the elements' shares have a Gaussian smearing of 0.1 eV. The PAW data and the cutoff, of 561 eV, are the defaults of the DFT code.", "The remaining notes are on the crystal's structure and ground state.", "Another structure of this formula, one from Alexandria in space group C2/m, lies 37 meV per atom below the crystal."]}, "run_times": {"this_property": ["r²SCAN single point (7 atoms, 540 k-points, spin-polarised): 70 s on 8 vCPUs (Intel Xeon).", "NumPy and SciPy, dipolar sum over the spin density: 36 s on 8 vCPUs (Intel Xeon).", "r²SCAN single point with force-theorem magnetic anisotropy, continued from the converged state (7 atoms, 540 k-points, 4,320-point k-mesh for the non-self-consistent bands, spin-polarised): 13 min on 8 vCPUs (Intel Xeon).", "Together these used 2.0 vCPU-hours."]}}